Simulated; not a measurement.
{"formula": "Sc4Ni2PtCu", "space_group": "R-3m", "property": "electric field gradients and quadrupole couplings", "method": {"name": "r²SCAN", "program": "our DFT code", "known_error": "These runs use's own PAW data, which differ from the ground state's."}, "notes": ["The gradients are for atoms at rest. Vzz is the tensor's principal value of largest size. A coupling is the size of eQVzz/h, for the isotope's tabulated quadrupole moment Q (Stone, IAEA, INDC(NDS)-0833, 2021). A site's number counts its element's sites in the structure's order.", "Spin–orbit coupling is left out, which can move the gradients at and beside Pt. In our tests it moved some heavy elements' by next to nothing, and Bi's in Bi₂Se₃ by over half.", "We haven't compared a gradient at Pt with measurement, so the known error doesn't cover it."], "caution": "Some of these results are doubtful; see the notes after them.", "values": {"sites": {"Sc1": {"Vzz_1e21_V_per_m2": -1.28, "asymmetry": 0.0, "isotope": "45Sc", "quadrupole_coupling_size_MHz": 6.79, "highest_NQR_line_MHz": 1.45}, "Sc2": {"Vzz_1e21_V_per_m2": 1.19, "asymmetry": 0.0, "isotope": "45Sc", "quadrupole_coupling_size_MHz": 6.32, "highest_NQR_line_MHz": 1.35}, "Ni": {"Vzz_1e21_V_per_m2": -0.25, "asymmetry": 0.0, "isotope": "61Ni", "quadrupole_coupling_size_MHz": 0.98, "highest_NQR_line_MHz": 0.49}, "Pt": {"Vzz_1e21_V_per_m2": -2.17, "asymmetry": 0.0, "Vzz_axis": "along c (towards a neighbouring Sc)"}, "Cu": {"Vzz_1e21_V_per_m2": 0.43, "asymmetry": 0.0, "isotope": "63Cu", "quadrupole_coupling_size_MHz": 2.29, "highest_NQR_line_MHz": 1.14}}}, "structure": {"cell": {"a": 4.528, "c": 22.25}, "sites": [["Sc", "6c", 0, 0, 0.126], ["Sc", "6c", 0, 0, 0.3762], ["Ni", "6c", 0, 0, 0.2511], ["Pt", "3a", 0, 0, 0], ["Cu", "3b", 0, 0, 0.5]], "relaxed_in": "r²SCAN", "starting_structure": "a calculated one from the Alexandria database"}, "ground_state": {"method": "r²SCAN", "program": "our DFT code", "energy_above_hull_meV_per_atom": 9, "magnetic_order": "none"}, "notes_on_the_results": {"notes": ["At Pt, a coarser mesh of k-points changes the gradient by 5%.", "By Löwdin's projections in our DFT code, Pt's d orbitals hold 8.99 electrons, and dxy + dx²−y² − (dxz + dyz)/2 − dz² is 0.00, with z along the axis of Vzz. These counts move charge from anions to cations, so they compare only between sites with like neighbours, and to about 0.03 electron. A positive imbalance makes Vzz more positive, but uneven p orbitals, which aren't counted, often outweigh it.", "The gradient at Pt is what is left of large parts that cancel.", "The gradient at Ni is less sure than the known error says. In our repeats of gradients over 0.3 × 10²¹ V/m² that passed our other checks, our DFT code's and VASP's sizes differed by over a quarter at 17 of 48 sites of Ni, against 4% of the sites of most other elements.", "At Sc1, Sc2, Ni and Cu, a coarser mesh of k-points may change the gradient by up to a quarter, or by 0.04 × 10²¹ V/m² where it is small."]}, "run_times": {"this_property": ["Our DFT code, r²SCAN single point with electric field gradients (8 atoms, 2,916 k-points): 50 s on 4 vCPUs (Intel Xeon).", "Our DFT code, r²SCAN single point with electric field gradients on a coarser k-mesh as a check (8 atoms, 1,372 k-points): 84 s on 4 vCPUs (Intel Xeon).", "Our DFT code, r²SCAN single point (8 atoms, 864 k-points): 25 s on 4 vCPUs (AMD EPYC).", "Together these used 11 vCPU-minutes."]}}